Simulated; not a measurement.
{"formula": "Ca4PdAu", "space_group": "C2/c", "property": "relaxed structure and formation energy", "method": {"name": "r²SCAN", "program": "dft", "known_error": "On alloys and other crystals with few anions or none in our tests, it missed measured formation enthalpies by 0.05 eV per atom and volumes by 1.5% on average. Its competing phases and elements may have used any of our builds. Put on one zero, their energies agreed within 0.13 meV per atom in nine of ten, but about one magnetic run in fifty ended in another state."}, "notes": ["A learned potential took the relaxation's first steps, and DFT finished it. No distortion of lower symmetry was looked for, except any that an order of spins or orbitals brings, so the crystal may be unstable against one.", "The values with spin–orbit coupling rest on a further run, with no atom moved. All the others leave it out.", "The hull is built from a list of measured and predicted phases of these elements, in the same method. Most of those were relaxed by a learned potential and then loosely by DFT, which in a few left the potential's cell as it was.", "In our tests the cohesive energies of 22 transition metals missed by 0.4 eV per atom on average, and a compound carries its elements' errors in proportion.", "The states at the Fermi level are averaged over about 0.1 eV.", "A label such as Ca1 counts that element's sites, in the structure's order.", "The formation energy is relative to fcc Ca, fcc Pd (ferromagnetic in r²SCAN, unlike the real metal; the moments lower that metal by about 10 meV per Pd atom) and fcc Au.", "Our list of phases has no other structure of this formula, so none was compared."], "values": {"formation_energy_eV_per_atom": -0.578, "energy_above_hull_meV_per_atom": 18, "cohesive_energy_eV_per_atom": 3.22, "band_gap_eV": 0.0, "states_at_fermi_level_per_eV_per_atom": 0.53, "unenhanced_sommerfeld_coefficient_mJ_per_K2_per_mol_of_atoms": 1.25, "density_g_per_cm3": 4.37, "volume_Å3_per_atom": 29.37, "magnetic_order": "none", "formation_energy_with_spin_orbit_eV_per_atom": -0.583, "band_gap_with_spin_orbit_eV": 0.0, "states_at_fermi_level_with_spin_orbit_per_eV_per_atom": 0.54, "dimensions_of_bonding": 3, "is_polar": false, "nearest_neighbours_Å": {"Ca–Pd": 2.94, "Ca–Au": 3.01}, "neighbours": {"Ca1": "2 Pd at 3.09 and 3.13 Å, 2 Au at 3.11 and 3.18 Å and 8 Ca at 3.50 to 3.96 Å", "Ca2": "2 Pd at 2.94 and 3.00 Å, 2 Au at 3.01 and 3.21 Å and 9 Ca at 3.50 to 3.96 Å", "Pd": "8 Ca at 2.94 to 3.13 Å and 2 Pd at 3.34 Å", "Au": "8 Ca at 3.01 to 3.21 Å"}, "lowest_mixture_of_other_formulas": [{"formula": "Ca5Pd2Au", "space_group": "I4/mcm", "share_of_atoms": 0.533, "formation_energy_eV_per_atom": -0.635, "structure_is_from": "Alexandria"}, {"formula": "Ca5Au2", "space_group": "C2/c", "share_of_atoms": 0.35, "formation_energy_eV_per_atom": -0.573, "structure_is_from": "the Materials Project"}, {"formula": "Ca5Pd2", "space_group": "C2/c", "share_of_atoms": 0.117, "formation_energy_eV_per_atom": -0.484, "structure_is_from": "the Materials Project"}], "energy_above_that_mixture_meV_per_atom": 18}, "structure": {"cell": {"a": 9.405, "b": 13.646, "c": 6.676, "beta": 124.65}, "sites": [["Ca", "8f", 0.1254, 0.1785, 0.0954], ["Ca", "8f", 0.2001, 0.4417, 0.2645], ["Pd", "4e", 0, 0.0035, 0.25], ["Au", "4e", 0, 0.6349, 0.25]], "relaxed_in": "r²SCAN", "before_relaxation": {"source": "a calculated one from the Alexandria database", "space_group": "C2/c", "cell": {"a": 9.437, "b": 13.678, "c": 6.708, "beta": 124.39}, "sites": [["Ca", "8f", 0.124, 0.1777, 0.0937], ["Ca", "8f", 0.2004, 0.4409, 0.2664], ["Pd", "4e", 0, 0.0033, 0.25], ["Au", "4e", 0, 0.6356, 0.25]]}}, "notes_on_the_results": {"notes": ["The relaxed crystal is itself among the listed phases, one from Alexandria.", "No lower state came from starting with parallel spins."]}, "run_times": {"relaxation_and_ground_state": ["The learned potential PET-MAD, first guess at the structure, which DFT may not use (12 atoms): 9 s on 4 vCPUs (AMD EPYC).", "r²SCAN single point, 2 runs (12 atoms): 17 s (90 k-points, light settings) and 35 s (36 k-points, spin-polarised) on 4 vCPUs (AMD EPYC).", "r²SCAN single point, 3 runs (12 atoms): from 12 s (90 k-points, spin-polarised, light settings) to 17 s (288 k-points) on 16 vCPUs (AMD EPYC), summing to 45 s.", "r²SCAN relaxation (12 atoms, 120 k-points, 4 steps): 16 s on 16 vCPUs (AMD EPYC).", "r²SCAN single point with band energies (12 atoms, 120 k-points, bands at 200 k-points): 23 s on 16 vCPUs (AMD EPYC).", "r²SCAN single point with density of states (12 atoms, 60 k-points, 480-point k-mesh for the density of states): 16 s on 16 vCPUs (AMD EPYC).", "r²SCAN+SOC single point with density of states (12 atoms, 60 k-points, 480-point k-mesh for the density of states): 54 s on 16 vCPUs (AMD EPYC).", "Together these used 45 vCPU-minutes."]}}